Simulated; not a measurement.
{"formula": "C12H8Cl2N4Ni", "space_group": "Fdd2", "property": "magnetic ground state among collinear orders", "method": {"name": "r²SCAN+rVV10", "program": "dft", "known_error": "On insulators without a U in our tests, it told rightly whether a magnet has a net moment or is an antiferromagnet in 124 of 135, missed measured ordered moments by 0.4 μB on average, and gave an order to 9 of 22 that really have none. Its competing phases and elements may have used any of our builds. Put on one zero, their energies agreed within 0.13 meV per atom in nine of ten, but about one magnetic run in fifty ended in another state."}, "notes": ["The moments are spins alone, and a site's is that within a sphere whose radius is about 0.4 of its atom's shortest bond.", "A label such as N1 counts that element's sites, in the structure's order.", "Without a U, the gap in r²SCAN+rVV10 of a compound with moments on an open d shell can be several times too narrow."], "caution": "Some of these results are doubtful; see the notes after them.", "structure": {"cell": {"a": 25.865, "b": 26.731, "c": 3.54}, "sites": [["Ni", "8a", 0, 0, 0], ["C", "16b", 0.002, 0.1101, 0.0322], ["C", "16b", 0.0152, 0.3414, 0.6066], ["C", "16b", 0.0223, 0.1972, 0.1362], ["C", "16b", 0.0681, 0.3328, 0.6612], ["C", "16b", 0.0809, 0.4207, 0.5605], ["C", "16b", 0.1009, 0.3735, 0.6336], ["N", "16b", 0.0301, 0.4287, 0.515], ["N", "16b", 0.0543, 0.2272, 0.1647], ["H", "16b", 0.0426, 0.102, 0.9889], ["H", "16b", 0.0824, 0.2957, 0.7232], ["H", "16b", 0.1056, 0.4533, 0.5399], ["H", "16b", 0.1079, 0.1186, 0.4235], ["Cl", "16b", 0.0594, 0.0234, 0.5084]], "relaxed_in": "r²SCAN+rVV10", "starting_structure": "a measured one from the Crystallography Open Database"}, "values": {"magnetic_order": "ferromagnetic", "kind_of_order_is_decided_in_this_method": false, "net_moment_μB_per_formula_unit": 2.0, "magnetisation_T": 0.076, "site_moments_μB": {"Ni": 1.58, "N1": 0.04, "Cl": 0.12}, "list_of_orders": [{"order": "spins opposed in none of the Ni–Ni pairs at 3.54 Å and all at 9.34 Å", "energy_meV_per_magnetic_atom": 0.0}, {"order": "spins opposed in none of the Ni–Ni pairs at 3.54 Å and half at 9.34 Å", "energy_meV_per_magnetic_atom": 0.0}, {"order": "parallel spins", "energy_meV_per_magnetic_atom": 0}, {"order": "spins opposed in all of the Ni–Ni pairs at 3.54 Å and 1/4 at 9.34 Å", "energy_meV_per_magnetic_atom": 10.3}]}, "ground_state": {"method": "r²SCAN+rVV10", "program": "dft", "energy_above_hull_meV_per_atom": 274}, "notes_on_the_results": {"notes": ["By their coarse meshes of k-points, the list's energies can be several meV off.", "The crystal's relaxation began in space group Cc with 54 atoms in the primitive cell, and ended within 0.03 Å of the higher symmetry of space group Fdd2.", "The magnetic order is undecided, since the lowest states are too close to rank with confidence. One of them has opposed spins and no net moment, and the values are for another.", "This is the lowest state found from six collinear starts. The list's distances and energies, per Ni, are from rougher runs with fewer k-points, on the structure relaxed from parallel spins. With the two compared states relaxed and with the full k-points, the best other state lies within 0.1 meV per Ni of it. The list leaves out further states, from +10.3 up."]}}